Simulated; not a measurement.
{"formula": "Sr2Zn3Ga4Ge", "space_group": "P-4m2", "property": "optical response and colour of a metal", "method": {"name": "r²SCAN", "program": "dft", "known_error": "In our tests on 21 metals, its reflectance near 633 nm missed the measured one by 4 percentage points in the median, but by 19 to 28 in copper, TiN and AuAl₂, and in an earlier test by 38 in VN."}, "notes": ["The spectrum is that of independent particles, without local fields or spin–orbit coupling. The free electrons' damping isn't calculated, but taken as 0.1 eV. The transitions between bands are smeared by 0.1 eV, and their lifetimes, which would smooth peaks and dips, are left out.", "A reflectance is a flat surface's at normal incidence, and the colour is that of its mirror reflection in daylight. They and ε are means over polarisations. The film is free-standing and has that mean ε, and the sunlight is AM1.5G. The sphere is far smaller than the wavelength, and a value for a range is a mean over photon energy.", "The lowest plasmon is taken as the first energy at which ε₁ rises through zero with an ε₂ under 2, or under 5 if that zero is sharp. The strongest peak of energy loss can lie far higher. Over 8 eV ε₁ often grazes zero, so the plasmon can be many eV wide, and another zero could have counted. Its energy hasn't been tested against measurement."], "structure": {"cell": {"a": 4.331, "c": 10.878}, "sites": [["Sr", "2g", 0, 0.5, 0.2501], ["Zn", "1a", 0, 0, 0], ["Zn", "2g", 0, 0.5, 0.6323], ["Ga", "1c", 0.5, 0.5, 0.5], ["Ga", "1d", 0, 0, 0.5], ["Ga", "2g", 0, 0.5, 0.8638], ["Ge", "1b", 0.5, 0.5, 0]], "relaxed_in": "r²SCAN", "starting_structure": "a calculated one from the Alexandria database"}, "values": {"unscreened_plasma_energy_of_free_electrons_eV": 4.84, "least_unscreened_plasma_energy_over_polarisations_eV": 2.88, "polarisation_of_plasmon_and_onset": "across c", "lowest_plasmon_eV": 12.78, "interband_onset_eV": null, "reflectance_percent": {"450 nm": 56, "550 nm": 55, "633 nm": 58, "650 nm": 58}, "permittivity_at_633_nm": {"ε1": -3.2, "ε2": 21}, "interband_ε2": {"0.5 eV": 76, "0.75 eV": 40, "1 eV": 23, "1.25 eV": 16, "1.5 eV": 21, "2 eV": 20, "3 eV": 18, "5 eV": 5.5}, "plasmonic_quality_−ε1/ε2_at_633_nm": 0.15, "colour_CIELAB": {"L*": 80, "a*": 2, "b*": 0, "C*": 2}, "sunlight_absorbed_by_an_opaque_piece_percent": 38, "daylight_through_a_10_nm_film_percent": 22, "width_of_hyperbolic_range_eV": 0.0, "absorption_of_a_small_sphere_in_water_um2_per_um3": {"400 to 700 nm": 13, "700 to 1350 nm": 5.9}, "mean_interband_ε2_from_800_to_2500_nm": 30}, "ground_state": {"method": "r²SCAN", "program": "dft", "energy_above_hull_meV_per_atom": 54, "magnetic_order": "none"}, "notes_on_the_results": {"notes": ["The free electrons' plasma energy is 4.84 eV (5.6 across c and 2.9 along c). The plasmon is given for light polarised across c, where the crystal conducts best. With the transitions between bands, the lowest plasmon lies at 12.78 eV, where that polarisation's ε₁ rises through zero and ε₂, with the free electrons' part, is 0.36.", "Up to 8 eV, the mean ε₂ of the transitions between bands has a local peak of 22 at 1.7 eV. For light polarised across c, the ε₂ of the transitions between bands is already over 1 at 0.3 eV, the lowest energy that is looked at, so no onset is given. A clear window, in which it stays under 1 just above the plasmon, is looked for only where the plasmon lies under 5 eV.", "At 633 nm, by axis, ε is −7.9 + 22i across c and 6.0 + 20i along c. Depending on the polarisation, it reflects 63% across c and 50% along c, a contrast of 13 points.", "The absorption of a small sphere of it in water has no strong, clear peak between 0.5 and 5 eV, but rises to 87 μm² per μm³ by 5 eV. The sphere's plasmon needs ε₁ near −3.5 and a small ε₂.", "From 1.30 eV to 3.01 eV, ε₁ is negative for one polarisation and positive for another. But to count as hyperbolic it has to be larger in size than ε₂ in both, and no such range is 0.05 eV wide. Within that stretch it comes nearest at 1.92 eV, where ε is −7.6 + 23i across c and 6.5 + 20i along c."]}, "run_times": {"this_property": ["r²SCAN single point with independent-particle optics (10 atoms, 294 k-points, 147-point k-mesh for the optics, 131 bands, k·p interpolation between the k-points): 90 s on 4 vCPUs (AMD EPYC)."]}}